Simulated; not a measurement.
{"material": "amorphous Hf₆₀Zr₂₈Ti₁₂ oxide", "nominal_atomic_percent": {"Hf": 20.0, "O": 66.67, "Ti": 4.0, "Zr": 9.33}, "how_its_cells_were_made": "The learned potential PET-MAD-S 1.6 cooled 6 melts of about 100 atoms (starting temperature 4100 to 4400 K) at 91 to 98 K/ps, with its pressure corrected to DFT's, to 45% of their starting temperature, and then to 300 K in a few ps. VASP, in r²SCAN+rVV10 without spin, then relaxed each glass's atoms and volume at 0 K. Springs kept the hot anions from pairing. So fast a quench leaves more disorder than a real glass has, and the composition may really crystallise or unmix.", "cell": "Number 2 of 6. One cell's values scatter about the glass's.", "atoms_in_the_cell": {"Hf": 20, "O": 68, "Ti": 4, "Zr": 10}, "structure": {"method": "A learned potential's quench, last relaxed in r²SCAN+rVV10 by our DFT code.", "cubic_cell_side_angstrom": 10.698, "positions_angstrom": {"Hf": [[4.16, 2.15, 7.79], [7.75, 8.01, 8.93], [8.2, 0.6, 8.32], [4.33, 7.48, 3.71], [1.3, 2.74, 5.26], [9.51, 5.01, 5.82], [1.94, 4.72, 8.06], [5.66, 5.13, 9.44], [5.94, 10.36, 6.24], [8.08, 10.38, 0.8], [9.53, 5.67, 0.04], [7.04, 3.44, 6.77], [6.01, 2.28, 0.43], [1.75, 4.9, 2.74], [6.59, 6.99, 1.22], [6.73, 9.59, 3.41], [1.36, 6.98, 5.24], [9.33, 6.59, 3.06], [4.15, 4.74, 5.45], [4.39, 7.44, 7.1]], "O": [[4.5, 9.41, 7.32], [10.52, 4.85, 1.97], [4.96, 9.34, 4.58], [3.53, 0.51, 3.12], [9.02, 9.86, 9.71], [5.81, 3.63, 4.87], [2.56, 6.09, 1.37], [3.03, 3.35, 4.14], [3.54, 5.34, 9.24], [7.48, 6.13, 10.06], [9.57, 0.99, 0.91], [0.73, 9.0, 5.08], [6.17, 4.29, 0.59], [1.58, 0.85, 5.41], [1.16, 9.42, 8.87], [7.2, 8.59, 0.1], [4.98, 6.65, 0.04], [0.25, 9.62, 1.15], [6.26, 1.47, 7.26], [0.28, 3.58, 6.97], [8.57, 3.11, 5.48], [3.09, 0.64, 8.25], [6.01, 6.99, 8.22], [2.9, 3.36, 6.65], [8.94, 0.42, 6.02], [5.37, 2.97, 9.32], [1.16, 7.05, 10.19], [2.98, 8.61, 0.37], [7.09, 9.67, 7.84], [7.31, 1.02, 10.17], [8.32, 5.18, 4.17], [0.75, 6.9, 3.23], [2.98, 5.95, 4.08], [8.2, 2.68, 8.25], [4.16, 1.67, 0.69], [5.28, 4.37, 7.28], [10.18, 1.05, 8.47], [7.39, 9.08, 5.28], [6.21, 0.13, 1.68], [2.66, 3.02, 9.16], [0.36, 4.78, 9.36], [9.76, 7.0, 5.14], [5.66, 2.74, 2.46], [5.3, 8.51, 2.16], [9.92, 7.26, 1.23], [4.73, 10.07, 10.05], [5.58, 5.99, 2.82], [7.79, 7.93, 2.8], [6.55, 0.84, 4.45], [8.15, 5.08, 7.21], [2.96, 5.89, 6.69], [3.03, 8.14, 5.52], [0.72, 4.8, 4.72], [3.13, 7.78, 8.65], [8.07, 5.6, 1.71], [1.81, 3.16, 1.64], [8.55, 10.48, 3.02], [5.15, 6.54, 5.39], [9.54, 8.6, 7.51], [9.53, 7.06, 9.26], [9.14, 3.65, 10.67], [0.58, 2.19, 10.43], [4.24, 0.99, 5.8], [8.3, 2.77, 2.57], [2.74, 8.77, 2.95], [0.66, 6.47, 7.19], [2.28, 0.34, 0.12], [10.63, 2.24, 3.7]], "Ti": [[3.16, 6.81, 10.38], [3.3, 9.72, 9.06], [0.4, 7.75, 8.58], [2.48, 2.24, 0.13]], "Zr": [[4.07, 10.16, 1.28], [2.69, 10.06, 4.73], [0.28, 0.08, 10.2], [8.73, 1.49, 4.2], [10.21, 2.78, 1.57], [9.44, 9.15, 5.7], [10.08, 3.03, 8.89], [1.21, 8.01, 1.5], [4.72, 1.88, 3.97], [6.87, 4.33, 2.88]]}}, "density": {"method": "The volume that VASP's r²SCAN+rVV10 gave after the learned potential's quench.", "known_error": "It was 4% from the measured density (root mean square) in 45 oxide glasses and dense films.", "g_per_cm3": 7.81}, "thermal_conductivity": {"method": "Calculated by the harmonic theory of Allen and Feldman, in r²SCAN+rVV10 without spin, by our plane-wave PAW DFT code. That relaxed the cell's atoms again at its volume, to 0.003 eV/Å, and found its force constants by perturbation theory, at 500 eV and Γ. They were interpolated to 4×4×4 wavevectors, with the long-ranged forces of the Born charges. A mode's diffusivity sums its couplings to the others by the heat flux, and we gave that sum's delta function a Gaussian's standard deviation of 1.1 meV, which is four spacings of the lower half of the modes. The modes have Bose–Einstein statistics, and the structure is frozen at every temperature. Anharmonicity, the long free paths of sound waves, any electrons' heat and a film's interfaces are left out.", "known_error": "It usually reads low, and it failed its check on films. For about 55 bulk oxide glasses at room temperature, it gave a median 0.8 of the measured value, and 0.65 to 1.1 for eight in ten. About a quarter of those were measured as diffusivities, which we multiplied by our own heat capacities. For 19 oxide and nitride films the median was 0.8 too, but that range was 0.5 to 1.6, and it predicted the changes between one laboratory's films no better than assuming none. In–Zn and In–Ga–Zn oxides read 0.45 to 0.75, and no oxide of Hf or Zr could be checked. Other temperatures are nearly unchecked, and the cold values can be much lower still, as Si₃N₄'s was at 100 K.", "at_300_k_w_per_m_k": 0.928, "along_x_y_and_z_at_300_k_w_per_m_k": [0.877, 0.975, 0.932], "by_temperature_w_per_m_k": {"100 K": 0.429, "150 K": 0.613, "200 K": 0.754, "250 K": 0.855, "300 K": 0.928, "400 K": 1.02, "500 K": 1.07, "600 K": 1.1}}, "dielectric_response": {"method": "Perturbation theory in r²SCAN+rVV10 by our DFT code, on a shifted 2×2×2 mesh, with the ions' part from the harmonic modes at Γ. One soft mode can dominate that part in a cell.", "known_error": "These weren't themselves checked against measurements. In 356 oxide cells both constants were a median 2% above those of a method in VASP, whose static constant erred by about 25% against measured oxides. That one was 1.6 to 1.8 times too high for five of nine films with much La or Zr, and only 0.4 to 0.6 of the four highest measured constants, those of Nb₂O₅, SrTa₂O₆, LaLuO₃ and a bismuth borate.", "electronic_dielectric_constant": 4.72, "static_dielectric_constant": 22.8, "mean_born_charges_e": {"Hf": 5.09, "O": -2.56, "Ti": 4.96, "Zr": 5.22}}, "run_times": ["r²SCAN+rVV10 relaxation, perturbation theory with a field and Allen–Feldman sums in our DFT code (102 atoms): 799 s on 16 vCPUs (AMD EPYC)."]}